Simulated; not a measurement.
{"series": "Adatoms at a B step (with a triangular microfacet) of fcc Co(111)", "what_changes": "the adatom", "about": "These values are gathered from the members' own records, and the series may have further members that aren't given here. A pair of members is compared in the methods that have both. The methods disagree on it if two put it in opposite orders, each by more than any stated margin, and it's otherwise too close to tell if one is within that margin. Signs are counted likewise. A percentage is null where the mean size is within the margin. Agreement between methods doesn't show that they're right.", "quantities": [{"quantity": "barrier for hopping along the step's foot, in eV", "methods_and_checks": ["Plane-wave PAW in the DFT code. Sites and paths were searched on a learned potential that was corrected to each member's first method, and were converged in every semilocal one, while any hybrid's values are single points. The steps lie only four to six rows apart, and wider terraces weren't tried. That, the slab's thinness and its k-mesh can each move a small value by a large part of itself. A barrier for hopping is the highest saddle on the lowest route that was found from the adatom's lowest site to a copy of it, less that site's energy. Against 5 measured barriers along steps, r²SCAN+rVV10's median error is 35% (0.27 eV), and against 10 measured Ehrlich–Schwoebel barriers it is 0.15 eV (120% of their mean size), with 0.68 eV the worst. PBEsol's are 39% and 136%, and RPBE's 30% and 98%. Always guessing the median measured value would err by 18% and 0.05 eV (44%), so both miss our marks. It was noticed afterwards that one measured descent probably counts from a trap at the step's brink. Counted so, r²SCAN+rVV10's median error falls to 0.10 eV (85%), which still misses. Real steps have kinks, at which descent can be easier."], "members": [{"member": "Mg", "RPBE": 0.137, "r²SCAN+rVV10": 0.133}, {"member": "Al", "RPBE": 0.205, "r²SCAN+rVV10": 0.275}, {"member": "Ti", "RPBE": 0.053, "r²SCAN+rVV10": 0.076}, {"member": "Cr", "note": "Its own record lists a doubt.", "RPBE": 0.055}, {"member": "Fe", "RPBE": 0.22, "r²SCAN+rVV10": 0.369}, {"member": "Co", "RPBE": 0.206, "r²SCAN+rVV10": 0.249}, {"member": "Ni", "RPBE": 0.207, "r²SCAN+rVV10": 0.195}, {"member": "Cu", "RPBE": 0.269, "r²SCAN+rVV10": 0.26}, {"member": "Zn", "RPBE": 0.243, "r²SCAN+rVV10": 0.287}, {"member": "Zr", "RPBE": 0.023, "r²SCAN+rVV10": 0.061}, {"member": "Nb", "RPBE": 0.045, "r²SCAN+rVV10": 0.077}, {"member": "Mo", "note": "Its own record lists a doubt, and the adatom is only metastable on the surface.", "RPBE": 0.048, "r²SCAN+rVV10": 0.124}, {"member": "Ru", "RPBE": 0.273, "r²SCAN+rVV10": 0.411}, {"member": "Pd", "note": "Its own record lists a doubt.", "RPBE": 0.261, "r²SCAN+rVV10": 0.215}, {"member": "Ag", "RPBE": 0.231, "r²SCAN+rVV10": 0.23}, {"member": "In", "note": "Its own record lists a doubt.", "RPBE": 0.127, "r²SCAN+rVV10": 0.245}, {"member": "Sn", "RPBE": 0.204, "r²SCAN+rVV10": 0.295}, {"member": "Sb", "note": "Its own record lists a doubt.", "RPBE": 0.359, "r²SCAN+rVV10": 0.344}, {"member": "Hf", "RPBE": 0.06, "r²SCAN+rVV10": 0.115}, {"member": "Ta", "note": "Its own record lists a doubt, and the adatom is only metastable on the surface.", "RPBE": 0.101, "r²SCAN+rVV10": 0.15}, {"member": "Ir", "note": "Its own record lists a doubt, and the adatom is only metastable on the surface.", "RPBE": 0.397, "r²SCAN+rVV10": 0.397}, {"member": "Pt", "RPBE": 0.381, "r²SCAN+rVV10": 0.29}, {"member": "Au", "note": "Its own record lists a doubt.", "RPBE": 0.337, "r²SCAN+rVV10": 0.311}, {"member": "Bi", "note": "Its own record lists a doubt.", "RPBE": 0.299, "r²SCAN+rVV10": 0.279}], "agreement": {"margin": 0.02, "r²SCAN+rVV10 against RPBE": {"on_each_member's_sign": {"agree": 23, "disagree": 0}, "on_each_pair's_order": {"agree": 182, "disagree": 22, "too_close_to_tell": 49}, "mean_difference": 0.0305, "mean_absolute_difference_as_percent_of_the_mean_size": 24.5, "mean_absolute_difference_in_changes_between_members_as_percent_of_their_mean_size": 51.5}}}, {"quantity": "Ehrlich–Schwoebel barrier, by a hop, in eV", "methods_and_checks": ["Plane-wave PAW in the DFT code. Sites and paths were searched on a learned potential that was corrected to each member's first method, and were converged in every semilocal one, while any hybrid's values are single points. The steps lie only four to six rows apart, and wider terraces weren't tried. That, the slab's thinness and its k-mesh can each move a small value by a large part of itself. An Ehrlich–Schwoebel barrier is the descent's saddle less that of the terrace's hop. Against 5 measured barriers along steps, r²SCAN+rVV10's median error is 35% (0.27 eV), and against 10 measured Ehrlich–Schwoebel barriers it is 0.15 eV (120% of their mean size), with 0.68 eV the worst. PBEsol's are 39% and 136%, and RPBE's 30% and 98%. Always guessing the median measured value would err by 18% and 0.05 eV (44%), so both miss our marks. It was noticed afterwards that one measured descent probably counts from a trap at the step's brink. Counted so, r²SCAN+rVV10's median error falls to 0.10 eV (85%), which still misses. Real steps have kinks, at which descent can be easier."], "members": [{"member": "Mg", "RPBE": 0.543, "r²SCAN+rVV10": 0.66}, {"member": "Al", "RPBE": 0.488, "r²SCAN+rVV10": 0.674}, {"member": "Ti", "RPBE": 0.808, "r²SCAN+rVV10": 1.111}, {"member": "Cr", "note": "Its own record lists a doubt.", "RPBE": 0.45}, {"member": "Fe", "RPBE": 0.818, "r²SCAN+rVV10": 1.074}, {"member": "Co", "RPBE": 0.693, "r²SCAN+rVV10": 0.842}, {"member": "Ni", "RPBE": 0.465, "r²SCAN+rVV10": 0.647}, {"member": "Cu", "RPBE": 0.415, "r²SCAN+rVV10": 0.499}, {"member": "Zn", "RPBE": 0.24, "r²SCAN+rVV10": 0.41}, {"member": "Zr", "RPBE": 0.942, "r²SCAN+rVV10": 1.255}, {"member": "Nb", "RPBE": 0.895}, {"member": "Mo", "note": "Its own record lists a doubt, and the adatom is only metastable on the surface.", "RPBE": 0.639, "r²SCAN+rVV10": 0.613}, {"member": "Ru", "RPBE": 0.837, "r²SCAN+rVV10": 1.154}, {"member": "Pd", "note": "Its own record lists a doubt.", "RPBE": 0.407, "r²SCAN+rVV10": 0.445}, {"member": "Ag", "RPBE": 0.372, "r²SCAN+rVV10": 0.45}, {"member": "In", "note": "Its own record lists a doubt.", "RPBE": 0.303, "r²SCAN+rVV10": 0.433}, {"member": "Sn", "RPBE": 0.49, "r²SCAN+rVV10": 0.697}, {"member": "Sb", "note": "Its own record lists a doubt.", "RPBE": 0.534, "r²SCAN+rVV10": 0.759}, {"member": "Hf", "RPBE": 1.047, "r²SCAN+rVV10": 1.361}, {"member": "Ta", "note": "Its own record lists a doubt, and the adatom is only metastable on the surface.", "RPBE": 1.083, "r²SCAN+rVV10": 1.319}, {"member": "Ir", "note": "Its own record lists a doubt, and the adatom is only metastable on the surface.", "RPBE": 0.812, "r²SCAN+rVV10": 1.099}, {"member": "Pt", "RPBE": 0.343, "r²SCAN+rVV10": 0.446}, {"member": "Au", "note": "Its own record lists a doubt.", "RPBE": 0.145, "r²SCAN+rVV10": 0.185}, {"member": "Bi", "note": "Its own record lists a doubt.", "RPBE": 0.521, "r²SCAN+rVV10": 0.738}]}, {"quantity": "Ehrlich–Schwoebel barrier, by exchange, in eV", "methods_and_checks": ["Plane-wave PAW in the DFT code. Sites and paths were searched on a learned potential that was corrected to each member's first method, and were converged in every semilocal one, while any hybrid's values are single points. The steps lie only four to six rows apart, and wider terraces weren't tried. That, the slab's thinness and its k-mesh can each move a small value by a large part of itself. An Ehrlich–Schwoebel barrier is the descent's saddle less that of the terrace's hop. Against 5 measured barriers along steps, r²SCAN+rVV10's median error is 35% (0.27 eV), and against 10 measured Ehrlich–Schwoebel barriers it is 0.15 eV (120% of their mean size), with 0.68 eV the worst. PBEsol's are 39% and 136%, and RPBE's 30% and 98%. Always guessing the median measured value would err by 18% and 0.05 eV (44%), so both miss our marks. It was noticed afterwards that one measured descent probably counts from a trap at the step's brink. Counted so, r²SCAN+rVV10's median error falls to 0.10 eV (85%), which still misses. Real steps have kinks, at which descent can be easier."], "members": [{"member": "Mg", "RPBE": 0.685, "r²SCAN+rVV10": 0.658}, {"member": "Al", "RPBE": 0.28, "r²SCAN+rVV10": 0.249}, {"member": "Ti", "RPBE": 0.37}, {"member": "Cr", "note": "Its own record lists a doubt.", "RPBE": 0.269}, {"member": "Fe", "RPBE": 0.297, "r²SCAN+rVV10": 0.416}, {"member": "Co", "RPBE": 0.188, "r²SCAN+rVV10": 0.244}, {"member": "Ni", "RPBE": 0.09, "r²SCAN+rVV10": 0.094}, {"member": "Cu", "RPBE": 0.304, "r²SCAN+rVV10": 0.192}, {"member": "Zn", "RPBE": 0.417, "r²SCAN+rVV10": 0.326}, {"member": "Zr", "RPBE": 0.421, "r²SCAN+rVV10": 0.607}, {"member": "Nb", "RPBE": 0.175}, {"member": "Mo", "note": "Its own record lists a doubt, and the adatom is only metastable on the surface.", "RPBE": -0.044, "r²SCAN+rVV10": 0.123}, {"member": "Ru", "RPBE": 0.11, "r²SCAN+rVV10": 0.215}, {"member": "Pd", "note": "Its own record lists a doubt.", "RPBE": 0.114, "r²SCAN+rVV10": -0.115}, {"member": "Ag", "RPBE": 0.681, "r²SCAN+rVV10": 0.349}, {"member": "In", "note": "Its own record lists a doubt.", "RPBE": 0.528, "r²SCAN+rVV10": 0.382}, {"member": "Sn", "RPBE": 0.347, "r²SCAN+rVV10": 0.363}, {"member": "Sb", "note": "Its own record lists a doubt.", "RPBE": 0.14, "r²SCAN+rVV10": 0.164}, {"member": "Hf", "RPBE": 0.356, "r²SCAN+rVV10": 0.574}, {"member": "Ta", "note": "Its own record lists a doubt, and the adatom is only metastable on the surface.", "RPBE": 0.111, "r²SCAN+rVV10": 0.27}, {"member": "Ir", "note": "Its own record lists a doubt, and the adatom is only metastable on the surface.", "RPBE": -0.113, "r²SCAN+rVV10": -0.116}, {"member": "Pt", "RPBE": -0.156, "r²SCAN+rVV10": -0.262}, {"member": "Au", "note": "Its own record lists a doubt.", "RPBE": 0.299, "r²SCAN+rVV10": -0.003}, {"member": "Bi", "note": "Its own record lists a doubt.", "RPBE": 0.205, "r²SCAN+rVV10": 0.24}]}, {"quantity": "energy at the step's foot, from the terrace, in eV", "methods_and_checks": ["Plane-wave PAW in the DFT code. Sites and paths were searched on a learned potential that was corrected to each member's first method, and were converged in every semilocal one, while any hybrid's values are single points. The steps lie only four to six rows apart, and wider terraces weren't tried. That, the slab's thinness and its k-mesh can each move a small value by a large part of itself. It is negative where the step's foot binds the adatom more strongly than the terrace does. It wasn't checked against measurements."], "members": [{"member": "Mg", "RPBE": -0.3, "r²SCAN+rVV10": -0.385}, {"member": "Al", "RPBE": -0.607, "r²SCAN+rVV10": -0.732}, {"member": "Ti", "RPBE": -0.316, "r²SCAN+rVV10": -0.411}, {"member": "Cr", "note": "Its own record lists a doubt.", "RPBE": -0.427}, {"member": "Fe", "RPBE": -0.431, "r²SCAN+rVV10": -0.577}, {"member": "Co", "RPBE": -0.435, "r²SCAN+rVV10": -0.627}, {"member": "Ni", "RPBE": -0.478, "r²SCAN+rVV10": -0.659}, {"member": "Cu", "RPBE": -0.374, "r²SCAN+rVV10": -0.515}, {"member": "Zn", "RPBE": -0.273, "r²SCAN+rVV10": -0.464}, {"member": "Zr", "RPBE": -0.361, "r²SCAN+rVV10": -0.513}, {"member": "Nb", "RPBE": -0.364, "r²SCAN+rVV10": -0.532}, {"member": "Mo", "note": "Its own record lists a doubt, and the adatom is only metastable on the surface.", "RPBE": -0.426}, {"member": "Ru", "RPBE": -0.617, "r²SCAN+rVV10": -0.765}, {"member": "Pd", "note": "Its own record lists a doubt.", "RPBE": -0.554, "r²SCAN+rVV10": -0.761}, {"member": "Ag", "RPBE": -0.227, "r²SCAN+rVV10": -0.393}, {"member": "In", "note": "Its own record lists a doubt.", "RPBE": -0.272, "r²SCAN+rVV10": -0.505}, {"member": "Sn", "RPBE": -0.445, "r²SCAN+rVV10": -0.511}, {"member": "Sb", "note": "Its own record lists a doubt.", "RPBE": -0.548, "r²SCAN+rVV10": -0.509}, {"member": "Hf", "RPBE": -0.432, "r²SCAN+rVV10": -0.605}, {"member": "Ta", "note": "Its own record lists a doubt, and the adatom is only metastable on the surface.", "RPBE": -0.465, "r²SCAN+rVV10": -0.638}, {"member": "Ir", "note": "Its own record lists a doubt, and the adatom is only metastable on the surface.", "RPBE": -0.709, "r²SCAN+rVV10": -0.941}, {"member": "Pt", "RPBE": -0.662, "r²SCAN+rVV10": -0.95}, {"member": "Au", "note": "Its own record lists a doubt.", "RPBE": -0.32, "r²SCAN+rVV10": -0.518}, {"member": "Bi", "note": "Its own record lists a doubt.", "RPBE": -0.454, "r²SCAN+rVV10": -0.427}]}, {"quantity": "adsorption energy at the step's foot, in eV", "methods_and_checks": ["Plane-wave PAW in the DFT code. Sites and paths were searched on a learned potential that was corrected to each member's first method, and were converged in every semilocal one, while any hybrid's values are single points. The steps lie only four to six rows apart, and wider terraces weren't tried. That, the slab's thinness and its k-mesh can each move a small value by a large part of itself. An adsorption energy is from the clean slab and the free atom, and is negative where the atom binds. Against 26 measured adsorption energies of metal atoms, nearly all on metals, r²SCAN+rVV10's median error is 26% (0.53 eV; always guessing the measured median gives 15%), and it binds too strongly in 21. That misses our mark of 10%."], "members": [{"member": "Mg", "RPBE": -1.977, "r²SCAN+rVV10": -2.838}, {"member": "Al", "RPBE": -3.834, "r²SCAN+rVV10": -4.712}, {"member": "Ti", "RPBE": -5.254, "r²SCAN+rVV10": -5.529}, {"member": "Cr", "note": "Its own record lists a doubt.", "RPBE": -2.852}, {"member": "Fe", "RPBE": -3.986, "r²SCAN+rVV10": -4.902}, {"member": "Co", "RPBE": -3.89, "r²SCAN+rVV10": -4.702}, {"member": "Ni", "RPBE": -3.81, "r²SCAN+rVV10": -4.522}, {"member": "Cu", "RPBE": -2.927, "r²SCAN+rVV10": -3.964}, {"member": "Zn", "RPBE": -1.268, "r²SCAN+rVV10": -2.315}, {"member": "Zr", "RPBE": -6.201, "r²SCAN+rVV10": -6.753}, {"member": "Nb", "RPBE": -5.741, "r²SCAN+rVV10": -6.132}, {"member": "Mo", "note": "Its own record lists a doubt, and the adatom is only metastable on the surface.", "RPBE": -3.925, "r²SCAN+rVV10": -4.158}, {"member": "Ru", "RPBE": -4.898, "r²SCAN+rVV10": -5.946}, {"member": "Pd", "note": "Its own record lists a doubt.", "RPBE": -3.409, "r²SCAN+rVV10": -4.678}, {"member": "Ag", "RPBE": -2.211, "r²SCAN+rVV10": -3.286}, {"member": "In", "note": "Its own record lists a doubt.", "RPBE": -2.761, "r²SCAN+rVV10": -3.769}, {"member": "Sn", "RPBE": -3.9, "r²SCAN+rVV10": -4.811}, {"member": "Sb", "note": "Its own record lists a doubt.", "RPBE": -3.81, "r²SCAN+rVV10": -4.593}, {"member": "Hf", "RPBE": -6.196, "r²SCAN+rVV10": -7.158}, {"member": "Ta", "note": "Its own record lists a doubt, and the adatom is only metastable on the surface.", "RPBE": -6.61, "r²SCAN+rVV10": -7.353}, {"member": "Ir", "note": "Its own record lists a doubt, and the adatom is only metastable on the surface.", "RPBE": -5.771, "r²SCAN+rVV10": -6.971}, {"member": "Pt", "RPBE": -5.091, "r²SCAN+rVV10": -6.368}, {"member": "Au", "note": "Its own record lists a doubt.", "RPBE": -2.926, "r²SCAN+rVV10": -4.187}, {"member": "Bi", "note": "Its own record lists a doubt.", "RPBE": -3.429, "r²SCAN+rVV10": -4.154}], "agreement": {"margin": 0.02, "r²SCAN+rVV10 against RPBE": {"on_each_member's_sign": {"agree": 23, "disagree": 0}, "on_each_pair's_order": {"agree": 232, "disagree": 14, "too_close_to_tell": 7}, "mean_difference": -0.869, "mean_absolute_difference_as_percent_of_the_mean_size": 21.3, "mean_absolute_difference_in_changes_between_members_as_percent_of_their_mean_size": 20.2}}}]}